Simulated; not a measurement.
{"formula": "Pb2(VO)3(SeO3)5", "space_group": "Pnma", "property": "relaxed structure and ground state", "method": {"name": "BLYP", "program": "dft", "in_general": "The crystal is relaxed with density functional theory in a plane-wave PAW code, using BLYP, a GGA functional, with spin. DFT starts from a learned potential's guess (PET-MAD or PET-OMat) where that lies near the starting structure, and from the starting structure too where the guess goes far. A few collinear magnetic orders are tried wherever a moment survives, and the relaxation keeps the starting symmetry unless such an order lowers it. All this is at 0 K, for perfectly ordered crystals, without zero-point energy, spin–orbit coupling, a Hubbard U or long-range dispersion forces.", "caveats": ["Spin–orbit coupling, which is left out, may narrow or close this gap. In our tests on 186 insulators with lead, pooled over methods from PBE and r²SCAN to hybrids and G₀W₀, it took 0.3 eV off the gap in the median, and up to 1.4."]}, "values": {"volume_Å3_per_atom": 16.66, "density_g_per_cm3": 4.45, "formation_energy_eV_per_atom": -1.394, "band_gap_eV": 1.25, "least_direct_gap_eV": 1.27, "magnetic_order": "antiferromagnetic", "net_spin_moment_μB_per_formula_unit": 0.0, "largest_atomic_spin_moment_μB": 0.67}, "structure": {"cell": {"a": 18.199, "b": 11.045, "c": 9.286}, "sites": [["Pb", "4c", 0.2009, 0.25, 0.1793], ["Pb", "4c", 0.2978, 0.25, 0.6283], ["V", "4c", 0.4863, 0.25, 0.523], ["V", "8d", 0.152, 0.5085, 0.4684], ["Se", "4c", 0.0661, 0.25, 0.599], ["Se", "8d", 0.0459, 0.0213, 0.1786], ["Se", "8d", 0.1962, 0.5068, 0.8139], ["O", "4c", 0.0458, 0.25, 0.7759], ["O", "4c", 0.4411, 0.25, 0.3731], ["O", "8d", 0.0599, 0.1145, 0.0296], ["O", "8d", 0.0844, 0.6013, 0.4755], ["O", "8d", 0.0824, 0.6171, 0.1186], ["O", "8d", 0.1175, 0.08, 0.2849], ["O", "8d", 0.1312, 0.1303, 0.5953], ["O", "8d", 0.2151, 0.5593, 0.6375], ["O", "8d", 0.2416, 0.6237, 0.9021], ["O", "8d", 0.2336, 0.5999, 0.3445]], "relaxed_in": "BLYP", "starting_structure": "a measured one from the Crystallography Open Database", "before_relaxation": {"space_group": "Pnma", "cell": {"a": 17.013, "b": 10.71, "c": 9.059}, "sites": [["Pb", "4c", 0.1918, 0.25, 0.1327], ["Pb", "4c", 0.2823, 0.25, 0.644], ["V", "4c", 0.4787, 0.25, 0.5202], ["V", "8d", 0.1573, 0.5075, 0.4729], ["Se", "4c", 0.0622, 0.25, 0.6052], ["Se", "8d", 0.0455, 0.0188, 0.1835], ["Se", "8d", 0.1869, 0.519, 0.8268], ["O", "4c", 0.0421, 0.25, 0.7823], ["O", "4c", 0.4294, 0.25, 0.3704], ["O", "8d", 0.058, 0.1164, 0.0352], ["O", "8d", 0.0869, 0.605, 0.4687], ["O", "8d", 0.0887, 0.6137, 0.1181], ["O", "8d", 0.1191, 0.0821, 0.2867], ["O", "8d", 0.1292, 0.1309, 0.6037], ["O", "8d", 0.2156, 0.5633, 0.6531], ["O", "8d", 0.2422, 0.6227, 0.9207], ["O", "8d", 0.2488, 0.6019, 0.3646]]}}, "measured": ["The calculation began from the structure of COD 4315914 (Li et al., Inorganic Chemistry, 2010, doi:10.1021/ic100462r)."], "notes_on_the_results": {"notes": ["Relaxed Pb₂(VO)₃(SeO₃)₅: space group Pnma, 112 atoms in the primitive cell, 16.66 Å³ per atom, 4.45 g/cm³", "Neighbours: Pb1 and Pb2 have 6 O at 2.61 to 2.71 Å. V1 has 6 O (1 at 1.62 and 5 at 2.07 to 2.16 Å) [VO₆ octahedron, uneven bonds, angles 83 to 97°]. V2 has 6 O (1 at 1.60, 4 at 1.97 to 2.13 and 1 at 2.50 Å) [VO₆ octahedron, uneven bonds, angles 67 to 109°]. Se1, Se2 and Se3 have 3 O at 1.68 to 1.78 Å [SeO₃ trigonal pyramid]. O1, O3 and O7 have 1 Se at 1.68 to 1.78 Å and 1 V at 1.97 to 2.16 Å (Se–O–V 121 to 163°). O2 and O4 have 1 V at 1.60 to 1.62 Å. O5, O6, O8 and O10 have 1 Se at 1.76 to 1.77 Å, 1 V at 2.02 to 2.13 Å (Se–O–V 106 to 121°) and 1 Pb at 2.61 to 2.67 Å. O9 has 1 Se at 1.74 Å, 1 V at 2.50 Å and 2 Pb at 2.62 and 2.71 Å. The shortest Pb–V distance is 3.57 Å.", "DFT ends in this structure from a learned potential's guess, which lay near the starting structure.", "Formation energy: −1.394 eV per atom, from fcc Pb (space group Fm-3m), bcc V (space group Im-3m), trigonal Se (space group P3_121) and O₂ molecules.", "Magnetism: antiferromagnetic, with no net moment. Spins are opposed in all of the V2–V2 pairs at 5.33 Å and in half of the V1–V2 pairs at 5.53 Å. The moments within atomic spheres, whose radii are about 0.4 of each atom's shortest bond and so grow with it, are V1 ±0.67, V2 ±0.65, O2 ±0.08, O4 ±0.07 μB. A doubled cell would be over our limit of 160 atoms, so spins that are one cell apart were parallel in every start.", "This is the lowest state found from 50 collinear starts. On the structure relaxed from parallel spins, rougher runs with fewer k-points give the states these energies in meV per V, by the share of pairs that are opposed: this order (all of V2–V2 at 5.33 Å, half of V1–V2 at 5.53 Å and all of V2–V2 at 5.57 Å), −1.9; half of V2–V2 at 5.33 Å, 3/4 of V1–V2 at 5.53 Å and half of V2–V2 at 5.57 Å, −1.9; all of V2–V2 at 5.33 Å, half of V1–V2 at 5.53 Å and none of V2–V2 at 5.57 Å, −1.9; parallel, 0. With each relaxed and with the full k-points, this state lies 2.0 meV per V below parallel spins. The list leaves out further states, from −1.8 up.", "Band gap (BLYP): 1.25 eV, indirect, from the zone-boundary point k = (0, 0.5, 0.5) to Γ. The least direct gap is 1.27 eV, at Γ. Spin–orbit coupling, which is left out, may narrow or close this gap. In our tests on 186 insulators with lead, pooled over methods from PBE and r²SCAN to hybrids and G₀W₀, it took 0.3 eV off the gap in the median, and up to 1.4. Here k is in the reciprocal axes of the conventional cell."]}, "run_times": {"this_calculation": ["The learned potential PET-OMat, first guess at the structure, which DFT may not use (112 atoms): 21 s on 4 vCPUs (AMD EPYC).", "BLYP single point, 50 runs (112 atoms, spin-polarised): from 25 s (4 k-points, light settings) to 4.0 min (8 k-points) on 16 vCPUs (Intel Xeon), summing to 60 min.", "BLYP single point (112 atoms, 4 k-points, light settings): 53 s on 4 vCPUs (Intel Xeon).", "BLYP relaxation, 6 runs (112 atoms, spin-polarised): from 3.4 min (24 k-points, 2 steps) to 13 min (24 k-points, 5 steps) on 16 vCPUs, summing to 45 min.", "BLYP single point with band energies, 2 runs (112 atoms, 24 k-points, spin-polarised): 11 min (bands at 46 k-points) and 22 min (bands at 40 k-points) on 16 vCPUs.", "Together these used 37 vCPU-hours."]}}